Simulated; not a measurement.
{"formula": "YPd8", "space_group": "I4/mmm", "property": "electric field gradients and quadrupole couplings", "method": {"name": "r²SCAN", "program": "our DFT code", "known_error": "In our tests on 74 crystals, 83 quadrupole couplings of various elements lay typically 10% from the measured ones, and within 25% four times in five, though small ones can be far off."}, "notes": ["The gradients are for atoms at rest. Vzz is the tensor's principal value of largest size. A coupling is the size of eQVzz/h, for the isotope's tabulated quadrupole moment Q (Stone, IAEA, INDC(NDS)-0833, 2021). A site's number counts its element's sites in the structure's order."], "caution": "Some of these results are doubtful; see the notes after them.", "values": {"sites": {"Y": {"Vzz_1e21_V_per_m2": null}, "Pd1": {"Vzz_1e21_V_per_m2": -2.88, "asymmetry": 0.28, "Vzz_axis": "at right angles to c", "isotope": "105Pd", "quadrupole_coupling_size_MHz": 46.0, "highest_NQR_line_MHz": 13.6}, "Pd2": {"Vzz_1e21_V_per_m2": 2.76, "asymmetry": 0.56, "Vzz_axis": "at right angles to c (along its bonds to Pd and Y)", "isotope": "105Pd", "quadrupole_coupling_size_MHz": 44.0, "highest_NQR_line_MHz": 12.5}}}, "structure": {"cell": {"a": 8.48, "c": 3.988}, "sites": [["Y", "2a", 0, 0, 0], ["Pd", "8h", 0.3291, 0.3291, 0], ["Pd", "8i", 0.3365, 0, 0]], "relaxed_in": "r²SCAN", "starting_structure": "a calculated one from the Alexandria database"}, "ground_state": {"method": "r²SCAN", "program": "our DFT code", "energy_above_hull_meV_per_atom": 3, "magnetic_order": "none"}, "notes_on_the_results": {"notes": ["In 10²¹ V/m², Vzz comes out as −0.1 (asymmetry 0.00) at Y. That isn't given as a value, since it changes much with the k-points.", "By Löwdin's projections, Pd1's d orbitals hold 9.35 electrons, and dxy + dx²−y² − (dxz + dyz)/2 − dz² is +0.03, with z along the axis of Vzz; Pd2's d orbitals hold 9.33 electrons, and dxy + dx²−y² − (dxz + dyz)/2 − dz² is −0.02, with z along the axis of Vzz. These counts move charge from anions to cations, so they compare only between sites with like neighbours, and to about 0.03 electron. A positive imbalance makes Vzz more positive, but uneven p orbitals, which aren't counted, often outweigh it.", "The gradient at Pd1 and Pd2 is what is left of large parts that cancel. In our repeats of gradients over 0.3 × 10²¹ V/m² that passed our other checks, our DFT code's and VASP's sizes differed by over a quarter at 3 of 36 sites of Pd and 12 of 55 of Pt."]}, "run_times": {"this_property": ["Our DFT code, r²SCAN single point with electric field gradients (9 atoms, 3,000 k-points): 14 s on 16 vCPUs (AMD EPYC).", "Our DFT code, r²SCAN single point with electric field gradients (9 atoms, 1,296 k-points): 27 s on 4 vCPUs (AMD EPYC).", "Our DFT code, r²SCAN single point (9 atoms, 648 k-points): 23 s on 4 vCPUs (AMD EPYC).", "Together these used 7.1 vCPU-minutes."]}}